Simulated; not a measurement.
{"formula": "HgGa4As4S", "space_group": "R3m", "property": "Seebeck coefficient against doping and temperature", "of": {"carriers": "electrons"}, "method": {"name": "Boltzmann equation at a constant relaxation time, on r²SCAN's bands with spin–orbit coupling", "program": "The DFT code and BoltzTraP2 26.3.1", "known_error": "In our tests on 18 doped crystals with gaps under 1 eV in r²SCAN, it missed 76 measured coefficients by 24 μV/K in the median, and nine in ten by under 100. Our checks add no k-points between the lines that a note describes, so a value can occasionally be off by several times what they show, above all where many bands cross near an edge, as in a supercell."}, "notes": ["Each mass is that of one parabolic band with as many electrons and the same conductivity or Seebeck coefficient. Those are of the electrons alone, and count the undoped crystal's own among them.", "The values without an axis are for grains of all orientations side by side.", "While one sign of carrier conducts, the coefficient depends on how the relaxation time changes with energy, and not on its length. The second set of values has scattering in proportion to the density of states, which in doped crystals missed measurements by more, nearly always falling short, and sometimes had the wrong sign.", "Doping only moves the Fermi level in the static crystal's bands, which is crude at 10²¹ per cm³. Phonon drag and polarons are left out, and whether the crystal can be so doped or so heated isn't calculated."], "caution": "Some of these results are doubtful; see the notes after them.", "structure": {"cell": {"a": 4.024, "c": 49.834}, "sites": [["Hg", "3a", 0, 0, 0], ["Ga", "3a", 0, 0, 0.1982], ["Ga", "3a", 0, 0, 0.4004], ["Ga", "3a", 0, 0, 0.5968], ["Ga", "3a", 0, 0, 0.7993], ["As", "3a", 0, 0, 0.0511], ["As", "3a", 0, 0, 0.2475], ["As", "3a", 0, 0, 0.4497], ["As", "3a", 0, 0, 0.8486], ["S", "3a", 0, 0, 0.6426]], "relaxed_in": "r²SCAN", "starting_structure": "a calculated one, made by putting other elements into a structure from the Materials Project or the Crystallography Open Database and relaxing it with the learned potential PET-OMat"}, "values": {"net_doping_per_cm3": [1e+18, 1e+19, 1e+20, 1e+21], "seebeck_coefficient_microvolt_per_K": {"300 K": [-140, -44, null, null], "600 K": [-226, -87, null, null], "900 K": [-275, -130, null, null]}, "seebeck_coefficient_with_scattering_by_density_of_states_microvolt_per_K": {"300 K": [-90, -10, null, null], "600 K": [-160, -28, null, null], "900 K": [-207, -53, null, null]}, "seebeck_coefficient_by_axis_microvolt_per_K": {"a": {"300 K": [-138, -42, null, null], "600 K": [-223, -85, null, null], "900 K": [-270, -127, null, null]}, "c": {"300 K": [-142, -47, null, null], "600 K": [-230, -92, null, null], "900 K": [-286, -135, null, null]}}, "conductivity_over_relaxation_time_1e18_per_ohm_m_s": {"300 K": [0.44, 3.0, null, null], "600 K": [0.38, 2.9, null, null], "900 K": [0.35, 2.6, null, null]}, "conductivity_over_relaxation_time_by_axis_1e18_per_ohm_m_s": {"a": {"300 K": [0.45, 3.0, null, null], "600 K": [0.39, 2.8, null, null], "900 K": [0.35, 2.6, null, null]}, "c": {"300 K": [0.42, 3.1, null, null], "600 K": [0.37, 3.0, null, null], "900 K": [0.35, 2.7, null, null]}}, "undoped_seebeck_coefficient_microvolt_per_K": {"300 K": -689, "600 K": -389, "900 K": -264}, "undoped_seebeck_coefficient_with_scattering_by_density_of_states_microvolt_per_K": {"300 K": -989, "600 K": -496, "900 K": -322}, "undoped_seebeck_coefficient_by_axis_microvolt_per_K": {"a": {"300 K": -581, "600 K": -337, "900 K": -225}, "c": {"300 K": -974, "600 K": -513, "900 K": -351}}, "undoped_conductivity_over_relaxation_time_1e18_per_ohm_m_s": {"300 K": 7.6e-06, "600 K": 0.0073, "900 K": 0.095}, "undoped_conductivity_over_relaxation_time_by_axis_1e18_per_ohm_m_s": {"a": {"300 K": 8.2e-06, "600 K": 0.0077, "900 K": 0.098}, "c": {"300 K": 6.3e-06, "600 K": 0.0065, "900 K": 0.087}}, "undoped_carriers_of_each_sign_per_cm3": {"300 K": 13000000000000.0, "600 K": 1.6e+16, "900 K": 2.4e+17}, "fermi_level_above_the_conduction_band_bottom_eV": {"300 K": [0.05, 0.24, null, null], "600 K": [0.01, 0.22, null, null], "900 K": [-0.05, 0.19, null, null]}, "conductivity_mass_in_electron_masses": {"300 K": [0.064, 0.093, null, null], "600 K": [0.074, 0.098, null, null], "900 K": [0.086, 0.11, null, null]}, "seebeck_mass_in_electron_masses": {"300 K": [0.055, 0.068, null, null], "600 K": [0.06, 0.071, null, null], "900 K": [0.066, 0.077, null, null]}, "highest_power_factor_over_relaxation_time_1e10_W_per_m_K2_s": {"300 K": 0.85, "600 K": 2.3, "900 K": 6.5}, "doping_at_that_power_factor_per_cm3": {"300 K": 1e+18, "600 K": 4e+18, "900 K": 6e+19}, "seebeck_coefficient_at_that_power_factor_microvolt_per_K": {"300 K": -135, "600 K": -134, "900 K": -83}, "with_a_coefficient_of_at_least_100_microvolt_per_K": {"highest_power_factor_over_relaxation_time_1e10_W_per_m_K2_s": {"900 K": 4.6}, "doping_at_that_power_factor_per_cm3": {"900 K": 2e+19}, "seebeck_coefficient_at_that_power_factor_microvolt_per_K": {"900 K": -101}}, "gap_of_these_bands_eV": 0.59}, "ground_state": {"method": "r²SCAN", "program": "dft", "energy_above_hull_meV_per_atom": 13, "magnetic_order": "none"}, "notes_on_the_results": {"notes": ["The undoped crystal's own electrons and holes change the coefficient by 10 μV/K or more up to 10¹⁸ per cm³ at 900 K, and the second set's often at heavier doping and lower temperature too. Those values hang on the gap, and on giving electrons and holes the same relaxation time. r²SCAN usually makes a gap too narrow. HSE06 gives these bands a gap of 1.01 eV.", "The bands have a gap of 0.59 eV, against a gap of 0.68 eV without spin–orbit coupling.", "The sums count the calculated bands' states within 1.2 eV of the band edges, with BoltzTraP2's limit on the Fermi function's argument (fd._FD_XMAX) set to 60. For the second set, our script finds the mean squared velocity at each energy in bins of 0.005 meV, on up to eight randomly shifted k-meshes.", "BoltzTraP2 interpolated the bands from 619 k-points that symmetry leaves distinct, and misses further points near the edges by about 1 meV. The crystal's lattice planes lie up to 16.6 Å apart, so each k-point near a band edge was put on a line of 16 across the zone, at right angles to those planes. As a check, the sums were repeated with lines of half as many, and with a Fourier series that is smoother from one line to the next, each time with other random shifts. That changes the given tables of Seebeck coefficients and conductivities by 1% or less, with a coefficient's size taken as at least 86 μV/K and at most 500.", "The undoped values hang on the gap, and the coefficient above all on the assumption that electrons and holes have the same relaxation time. At 300 and 600 K they hold only for a perfect crystal, since a real one's defects can outnumber so few carriers.", "A null Seebeck coefficient at one doping is where the Fermi level would lie over 0.5 eV beyond the gap, which wasn't calculated.", "The highest power factor is sought among the dopings of 10¹⁷ to 10²¹ per cm³ that give the coefficient the carriers' own sign, and leave the Fermi level within 0.5 eV of the gap. At 900 K it is still rising at one of those limits. At 900 K its coefficient is under 100 μV/K in size, so the carriers' own conduction of heat would leave a poor thermoelectric.", "The remaining notes are on the crystal's structure and ground state.", "Without spin–orbit coupling, a narrow gap in r²SCAN of a compound of Sb, Te, Hg or Tl can be too wide as well as too narrow."]}, "run_times": {"this_property": ["r²SCAN+SOC single point with band energies, 7 runs (10 atoms, 100 k-points): from 23 s (bands at 24 k-points) to 5.2 min (bands at 173 k-points) on 16 vCPUs, summing to 14 min.", "BoltzTraP2, band interpolation and Boltzmann transport, 3 runs (10 atoms, 26 bands): from 33 s to 52 s (both of those: 619 irreducible k-points) on 4 vCPUs (AMD EPYC), summing to 2.2 min.", "Together these used 4.0 vCPU-hours."]}}